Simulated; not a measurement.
{"formula": "Sr2Cu2S3", "space_group": "C2/m", "property": "orbital make-up of the electronic states", "method": {"name": "r²SCAN, with Löwdin's projections of the states", "program": "our DFT code", "known_error": "In our tests on 61 crystals, our DFT code and VASP agreed within 0.05 eV on a centre and 1 point on a share nine times in ten, but another choice of orbitals often changes a share by 10 to 60% of itself, and typically moves a centre by 0.1 eV, or by 0.3 for an early metal's d and 0.7 for a metal's p."}, "notes": ["Our DFT code projects the states on free atoms' orbitals, made orthogonal by Löwdin's method, and our own script averages over energy, so counts and shares are approximate.", "A shell's centre is the mean energy of the middle 80% of its filled states, over all its element's atoms, and its marks are the means around their 10% and 90% points. Its count includes its share of the bonds, so a formally empty shell has one too.", "Energies are from the valence-band top, and states are counted down to −12 eV, or −17 for S 3p. A shell may have gaps between its marks, so its centre is a mean and needn't be a level. Weight in a distant band can pull a mark far out, and the centre too.", "The shares of the highest filled and the lowest empty state are means over any states that are degenerate with them. Those within 0.3 eV can differ, since a flatter band nearby can outweigh that state.", "The rest of the states lies in shells that aren't named, such as most elements' outer s, or in no orbital, as between the atoms. At the lowest empty state it is so large that the named shells are a poor description. Most metals' empty p shells aren't projected on, so their neighbours' counts and shares take in part of that weight.", "The empty d shell of Sr is projected on for the shares, and not for the counts.", "The d shell of Sr is wide enough to take in part of the neighbours' states, so its weight in the filled states can be too high.", "The remaining notes are on the crystal's structure and ground state.", "r²SCAN puts Cu's and Ag's filled d levels too high, so such a compound's gap is typically 0.6 to 1.1 eV too narrow, and can close."], "values": {"filled_shells": {"Cu 3d": {"electrons_per_atom": 9.8, "centre_eV": -1.9, "lower_mark_eV": -3.8, "upper_mark_eV": -0.7}, "S 3p": {"electrons_per_atom": 5.3, "centre_eV": -3.34, "lower_mark_eV": -5.1, "upper_mark_eV": -0.8}}, "shares_within_0.3_eV_of_the_valence_band_top_percent": {"Cu 3d": 52, "S 3p": 42, "Sr 4d": 3, "the rest": 3}, "shares_within_0.3_eV_of_the_conduction_band_bottom_percent": {"Sr 4d": 64, "S 3p": 4, "Cu 3d": 4, "the rest": 28}, "shares_of_the_highest_filled_state_percent": {"Cu 3d": 53, "S 3p": 44, "Sr 4d": 1, "the rest": 2}, "shares_of_the_lowest_empty_state_percent": {"Sr 4d": 19, "S 3p": 4, "Cu 3d": 2, "the rest": 75}}, "structure": {"cell": {"a": 11.849, "b": 3.948, "c": 7.168, "beta": 120.98}, "sites": [["Sr", "4i", 0.4339, 0, 0.6745], ["Cu", "4i", 0.2213, 0, 0.0891], ["S", "2a", 0, 0, 0], ["S", "4i", 0.1802, 0, 0.7075]], "relaxed_in": "r²SCAN", "starting_structure": "a calculated one from the Alexandria database"}, "ground_state": {"method": "r²SCAN", "program": "our DFT code", "energy_above_hull_meV_per_atom": 101, "magnetic_order": "none"}, "notes_on_the_results": {"notes": ["The remaining notes are on the crystal's structure and ground state.", "Another structure of this formula, one from Alexandria in space group C2/m too but 10% larger in volume, lies 36 meV per atom below the crystal."]}, "run_times": {"this_property": ["Our DFT code, r²SCAN single point with density of states, 2 runs (7 atoms, 7×7×7 k-mesh, 16×16×16 k-mesh for the density of states): 32 to 33 s each on 16 vCPUs (AMD EPYC).", "Of these, the runs added for the analysis of the shells (methods run: r²SCAN) used 8.5 vCPU-minutes.", "Of these, the runs added for the analysis of the band edges (methods run: r²SCAN) used 8.8 vCPU-minutes.", "A calculation may also rest on runs that weren't added for it."]}}